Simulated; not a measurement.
{"series": "decomposition of an adsorbed fragment, as the reaction changes (crystal: Si; face: (001)-2×1; cover of the other sites: none; other atom's group: Cl; a guest atom: with one Ge atom in the nearest like top site that isn't bonded to the site; at the two atoms of one dimer (Si–SiH₂Cl and Si–Cl))", "what_changes": "the reaction", "about": "These values are gathered from the members' own records, and the series may have further members that aren't given here. A pair of members is compared in the methods that have both. The methods disagree on it if two put it in opposite orders, each by more than any stated margin, and it's otherwise too close to tell if one is within that margin. Signs are counted likewise. A percentage is null where the mean size is within the margin. Agreement between methods doesn't show that they're right.", "quantities": [{"quantity": "the barrier from the lowest earlier minimum on the surface to the saddle, in eV", "methods_and_checks": ["Plane-wave PAW DFT on slabs in the DFT code, with no zero-point terms. A learned potential proposed the structures, r²SCAN+rVV10 converged them, and any other method is a single point on those. This sort of step missed our check against measurements. Against a barrier that we estimated from the measured lifetime of SiH₃ on Si(001) and an assumed prefactor, with zero-point terms added and the lowest of our mechanisms, r²SCAN+rVV10 was 0.34 eV too low (36% of its size). On the same structures the error was 0.34 eV (37%) in HSE06-D3(BJ), 0.53 eV (56%) in rev-vdW-DF2, 0.40 eV (43%) in RPBE. RPBE has no dispersion term, so can put a state that dispersion binds, as it does a large adsorbed molecule, far too high. The methods' agreement is therefore also counted without it."], "members": [{"member": "SiH₂Cl* → SiHCl* + H*", "note": "Its own record lists a doubt. In one of its states a bare dimer is flat, and the methods disagree on what that costs.", "r²SCAN+rVV10": 0.99, "HSE06-D3(BJ)": 1.13, "rev-vdW-DF2": 1.12, "RPBE": 1.09}, {"member": "SiH₂Cl* → SiH₂* + Cl*", "note": "Its own record lists a doubt.", "r²SCAN+rVV10": 0.56, "HSE06-D3(BJ)": 0.57, "rev-vdW-DF2": 0.49, "RPBE": 0.69}], "agreement": {"margin": 0.03, "all methods but RPBE": {"on_each_member's_sign": {"agree": 2, "disagree": 0}, "on_each_pair's_order": {"agree": 1, "disagree": 0}}, "all methods": {"on_each_member's_sign": {"agree": 2, "disagree": 0}, "on_each_pair's_order": {"agree": 1, "disagree": 0}}, "HSE06-D3(BJ) against r²SCAN+rVV10": {"on_each_member's_sign": {"agree": 2, "disagree": 0}, "on_each_pair's_order": {"agree": 1, "disagree": 0}, "mean_difference": 0.075, "mean_absolute_difference_as_percent_of_the_mean_size": 9.7, "mean_absolute_difference_in_changes_between_members_as_percent_of_their_mean_size": 30.2}, "rev-vdW-DF2 against r²SCAN+rVV10": {"on_each_member's_sign": {"agree": 2, "disagree": 0}, "on_each_pair's_order": {"agree": 1, "disagree": 0}, "mean_difference": 0.03, "mean_absolute_difference_as_percent_of_the_mean_size": 12.9, "mean_absolute_difference_in_changes_between_members_as_percent_of_their_mean_size": 46.5}, "RPBE against r²SCAN+rVV10": {"on_each_member's_sign": {"agree": 2, "disagree": 0}, "on_each_pair's_order": {"agree": 1, "disagree": 0}, "mean_difference": 0.115, "mean_absolute_difference_as_percent_of_the_mean_size": 14.8, "mean_absolute_difference_in_changes_between_members_as_percent_of_their_mean_size": 7.0}}}, {"quantity": "the largest rise on the whole way from the reactants to the products, any desorption included, in eV", "methods_and_checks": ["Plane-wave PAW DFT on slabs in the DFT code, with no zero-point terms. A learned potential proposed the structures, r²SCAN+rVV10 converged them, and any other method is a single point on those. This sort of step missed our check against measurements. Against a barrier that we estimated from the measured lifetime of SiH₃ on Si(001) and an assumed prefactor, with zero-point terms added and the lowest of our mechanisms, r²SCAN+rVV10 was 0.34 eV too low (36% of its size). On the same structures the error was 0.34 eV (37%) in HSE06-D3(BJ), 0.53 eV (56%) in rev-vdW-DF2, 0.40 eV (43%) in RPBE. RPBE has no dispersion term, so can put a state that dispersion binds, as it does a large adsorbed molecule, far too high. The methods' agreement is therefore also counted without it."], "members": [{"member": "SiH₂Cl* → SiHCl* + H*", "note": "Its own record lists a doubt. In one of its states a bare dimer is flat, and the methods disagree on what that costs.", "r²SCAN+rVV10": 0.99, "HSE06-D3(BJ)": 1.13, "rev-vdW-DF2": 1.12, "RPBE": 1.09}, {"member": "SiH₂Cl* → SiH₂* + Cl*", "note": "Its own record lists a doubt.", "r²SCAN+rVV10": 0.56, "HSE06-D3(BJ)": 0.57, "rev-vdW-DF2": 0.49, "RPBE": 0.69}], "agreement": {"margin": 0.03, "all methods but RPBE": {"on_each_member's_sign": {"agree": 2, "disagree": 0}, "on_each_pair's_order": {"agree": 1, "disagree": 0}}, "all methods": {"on_each_member's_sign": {"agree": 2, "disagree": 0}, "on_each_pair's_order": {"agree": 1, "disagree": 0}}, "HSE06-D3(BJ) against r²SCAN+rVV10": {"on_each_member's_sign": {"agree": 2, "disagree": 0}, "on_each_pair's_order": {"agree": 1, "disagree": 0}, "mean_difference": 0.075, "mean_absolute_difference_as_percent_of_the_mean_size": 9.7, "mean_absolute_difference_in_changes_between_members_as_percent_of_their_mean_size": 30.2}, "rev-vdW-DF2 against r²SCAN+rVV10": {"on_each_member's_sign": {"agree": 2, "disagree": 0}, "on_each_pair's_order": {"agree": 1, "disagree": 0}, "mean_difference": 0.03, "mean_absolute_difference_as_percent_of_the_mean_size": 12.9, "mean_absolute_difference_in_changes_between_members_as_percent_of_their_mean_size": 46.5}, "RPBE against r²SCAN+rVV10": {"on_each_member's_sign": {"agree": 2, "disagree": 0}, "on_each_pair's_order": {"agree": 1, "disagree": 0}, "mean_difference": 0.115, "mean_absolute_difference_as_percent_of_the_mean_size": 14.8, "mean_absolute_difference_in_changes_between_members_as_percent_of_their_mean_size": 7.0}}}, {"quantity": "the reaction energy, in eV", "methods_and_checks": ["Plane-wave PAW DFT on slabs in the DFT code, with no zero-point terms. A learned potential proposed the structures, r²SCAN+rVV10 converged them, and any other method is a single point on those. This sort of step missed our check against measurements. Against a barrier that we estimated from the measured lifetime of SiH₃ on Si(001) and an assumed prefactor, with zero-point terms added and the lowest of our mechanisms, r²SCAN+rVV10 was 0.34 eV too low (36% of its size). On the same structures the error was 0.34 eV (37%) in HSE06-D3(BJ), 0.53 eV (56%) in rev-vdW-DF2, 0.40 eV (43%) in RPBE. RPBE has no dispersion term, so can put a state that dispersion binds, as it does a large adsorbed molecule, far too high. The methods' agreement is therefore also counted without it."], "members": [{"member": "SiH₂Cl* → SiHCl* + H*", "note": "Its own record lists a doubt. In one of its states a bare dimer is flat, and the methods disagree on what that costs.", "r²SCAN+rVV10": -0.9, "HSE06-D3(BJ)": -0.8, "rev-vdW-DF2": -0.76, "RPBE": -0.84}, {"member": "SiH₂Cl* → SiH₂* + Cl*", "note": "Its own record lists a doubt.", "r²SCAN+rVV10": -0.8, "HSE06-D3(BJ)": -0.73, "rev-vdW-DF2": -0.69, "RPBE": -0.68}], "agreement": {"margin": 0.03, "all methods but RPBE": {"on_each_member's_sign": {"agree": 2, "disagree": 0}, "on_each_pair's_order": {"agree": 1, "disagree": 0}}, "all methods": {"on_each_member's_sign": {"agree": 2, "disagree": 0}, "on_each_pair's_order": {"agree": 1, "disagree": 0}}, "HSE06-D3(BJ) against r²SCAN+rVV10": {"on_each_member's_sign": {"agree": 2, "disagree": 0}, "on_each_pair's_order": {"agree": 1, "disagree": 0}, "mean_difference": 0.085, "mean_absolute_difference_as_percent_of_the_mean_size": 10.0, "mean_absolute_difference_in_changes_between_members_as_percent_of_their_mean_size": 30.0}, "rev-vdW-DF2 against r²SCAN+rVV10": {"on_each_member's_sign": {"agree": 2, "disagree": 0}, "on_each_pair's_order": {"agree": 1, "disagree": 0}, "mean_difference": 0.125, "mean_absolute_difference_as_percent_of_the_mean_size": 14.7, "mean_absolute_difference_in_changes_between_members_as_percent_of_their_mean_size": 30.0}, "RPBE against r²SCAN+rVV10": {"on_each_member's_sign": {"agree": 2, "disagree": 0}, "on_each_pair's_order": {"agree": 1, "disagree": 0}, "mean_difference": 0.09, "mean_absolute_difference_as_percent_of_the_mean_size": 10.6, "mean_absolute_difference_in_changes_between_members_as_percent_of_their_mean_size": 60.0}}}]}